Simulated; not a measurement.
{"formula": "Na3Cu2US6", "space_group": "C2/m", "property": "magnetic ground state among collinear orders", "method": {"name": "r²SCAN", "program": "dft", "known_error": "On metals with no moment on V to Ni or in an f shell in our tests, it told rightly whether a magnet has a net moment or is an antiferromagnet in 4 of 7, gave moments to 7 of 18 that have no magnetic order, and made weak magnets' moments several times too large. Its competing phases and elements may have used any of our builds. Put on one zero, their energies agreed within 0.13 meV per atom in nine of ten, but about one magnetic run in fifty ended in another state."}, "notes": ["The moments are spins alone, and a site's is that within a sphere whose radius is about 0.4 of its atom's shortest bond.", "A label such as S1 counts that element's sites, in the structure's order.", "The values with spin–orbit coupling rest on a further run, with no atom moved and the spins started along c. All the others leave it out."], "caution": "Some of these results are doubtful; see the notes after them.", "values": {"magnetic_order": "ferrimagnetic", "kind_of_order_is_decided_in_this_method": false, "net_moment_μB_per_formula_unit": 0.86, "magnetisation_T": 0.042, "site_moments_μB": {"Cu": 0.2, "U": -0.12, "S1": 0.08, "S2": 0.06}, "spin_polarisation_at_fermi_level_percent": -20, "with_spin_orbit": {"sizes_of_spin_moments_μB": {"Cu": 0.22}, "net_spin_moment_μB_per_formula_unit": 0.97}, "without_it_on_the_same_k_points": {"sizes_of_spin_moments_μB": {"Cu": 0.22}, "net_spin_moment_μB_per_formula_unit": 0.95}, "list_of_orders": [{"order": "spins opposed in all of the Cu–U pairs at 3.39 Å, all of the Cu–Cu pairs at 4.44 Å and none of the Cu–U pairs at 6.77 Å", "energy_meV_per_magnetic_atom": -0.2}, {"order": "spins opposed in all of the Cu–U pairs at 3.39 Å, none of the Cu–Cu pairs at 4.44 Å and none of the Cu–U pairs at 6.77 Å", "energy_meV_per_magnetic_atom": -0.1}, {"order": "parallel spins on Cu with U opposed", "energy_meV_per_magnetic_atom": 0}]}, "structure": {"cell": {"a": 6.16, "b": 12.024, "c": 6.829, "beta": 107}, "sites": [["Na", "2a", 0, 0, 0], ["Na", "4g", 0, 0.3196, 0], ["Cu", "4h", 0, 0.117, 0.5], ["U", "2d", 0, 0.5, 0.5], ["S", "4i", 0.2648, 0, 0.7483], ["S", "8j", 0.2335, 0.1533, 0.296]], "relaxed_in": "r²SCAN", "starting_structure": "a calculated one from the Alexandria database"}, "ground_state": {"method": "r²SCAN", "program": "dft", "energy_above_hull_meV_per_atom": 114}, "notes_on_the_results": {"notes": ["By their coarse meshes of k-points, the list's energies can be several meV off.", "The polarisation is averaged over about 0.1 eV, and is negative since it favours the minority spin.", "The magnetic order is undecided, since the lowest states are too close to rank with confidence. One of them has opposed spins and no net moment, and the values are for another. Spins are parallel out to 2.81 Å, and opposed in all of the Cu–U pairs at 3.39 Å and in none of the Cu–Cu pairs at 4.44 Å. DFT often gives a metal weak moments that the real one lacks, so this one's may not be real.", "No state is clearly lower than this one, of those found from 13 collinear starts. The list's distances and energies, per Cu or U atom, are from rougher runs with fewer k-points, on the structure relaxed from parallel spins. With the full k-points, and relaxed only where that promised a gain, the best other state whose large spins aren't parallel lies 0.9 meV per Cu or U atom higher. The list leaves out further states, from 0.0 up. One rougher run, whose opposed spins are slight within the atomic spheres, ended 1.0 meV per Cu or U atom above parallel spins, and isn't counted among the other states.", "It isn't a half-metal: the majority spin has a gap of 0.61 eV, but the Fermi level lies 0.06 eV below it."]}}